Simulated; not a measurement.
{"formula": "Mg3Pt4Al", "space_group": "P4/mmm", "property": "Bader charges", "method": {"name": "r²SCAN, with Bader's analysis of the density", "program": "our DFT code", "known_error": "In our tests on over 100 crystals, our DFT code's and VASP's mean charges of an element differed by 0.01 e in the median, and by about 0.3 e at most, in perchlorates, where our DFT code's match a calculation with all the electrons."}, "notes": ["Sites are numbered by element in the order of the structure's list, and are given only where an element's atoms differ by 0.05 e or more.", "A Bader charge is not an oxidation state: in a salt it's usually smaller, and in an alloy it also counts how the atoms share the space.", "Our own script averages the atoms' charges, and gives any maximum of the density on a bond between two like atoms of a non-metal or metalloid to those atoms.", "Electrons between the atoms, as in an electride, count as an atom's unless the density has a maximum there.", "The values leave out spin–orbit coupling."], "values": {"mean_charges_e": {"Mg": 1.62, "Pt": -1.77, "Al": 2.23}, "charges_of_unlike_sites_e": {"Pt1": -1.67, "Pt2": -1.87}, "mean_basin_volumes_Å3": {"Mg": 5.2, "Pt": 25.4, "Al": 4.6}}, "structure": {"cell": {"a": 2.938, "c": 14.108}, "sites": [["Mg", "1a", 0, 0, 0], ["Mg", "2g", 0, 0, 0.2518], ["Pt", "2h", 0.5, 0.5, 0.1263], ["Pt", "2h", 0.5, 0.5, 0.3883], ["Al", "1b", 0, 0, 0.5]], "relaxed_in": "r²SCAN", "starting_structure": "a calculated one from the Alexandria database"}, "ground_state": {"method": "r²SCAN", "program": "our DFT code", "energy_above_hull_meV_per_atom": 9, "magnetic_order": "none"}, "run_times": {"this_property": ["Our DFT code, r²SCAN single point with Bader charges (8 atoms, 864 k-points): 19 s on 4 vCPUs (AMD EPYC)."]}}